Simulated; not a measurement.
{"reaction": "AgCl → Ag + Cl", "what": "Loss of Cl from silver monochloride as a radical, in the gas", "about": "Each species is calculated as one uncharged molecule in vacuum, in its lowest form found, whatever its form in a real solid, liquid or vapour. Molecules are chosen to fill series, and some have never been made.", "series": ["Loss of Cl from MCl as a radical, in the gas", "Loss of X from AgX as a radical, in the gas"], "method": {"program": "The DFT code, in Gaussian basis sets, with all electrons and scalar relativity (X2C).", "structures": "Shapes, conformers and spins were searched with the learned potential OrbMol-v2. The lowest few of each spin were then relaxed in PBE0-D3(BJ), which also gave the harmonic vibrations. That used x2c-TZVPPall on C and H, and the energies' basis on other atoms.", "energies": "Single points on those structures, each with a search for lower electronic states, in x2c-TZVPPall (quadruple zeta from K on) with added diffuse functions, and with no counterpoise correction. Open shells are unrestricted, and so is a singlet where that lowers it. Each species has the spin that is lowest in ωB97M-V, which is the main method. ωB97M(2) is a double hybrid. Its second-order term can fail badly for a partly filled d shell, above all in the first row.", "CCSD(T)": "On restricted Hartree–Fock orbitals, in x2c-TZVPPall, plus MP2's change on going to x2c-QZVPPall with added diffuse functions. Hf to Hg instead have cc-pwCVTZ-PP and cc-pwCVQZ-PP, with core potentials. The valence is correlated, with any shells just under it, and the rest is frozen. It isn't extrapolated to a complete basis.", "thermal_terms": "An ideal gas at 1 bar, of rigid rotors with PBE0-D3(BJ)'s unscaled harmonic vibrations. The entropy of modes under about 100 cm⁻¹ is damped by Grimme's formula. Only one conformer counts, so entropies and free energies of floppy molecules are rough. All the methods share these terms, and the spin–orbit shift.", "charges_and_bond_orders": "Intrinsic charges and spin populations come from the DFT code's own form of intrinsic atomic orbitals, and bond orders are Wiberg–Mayer indices in similar orbitals.", "spin_orbit_coupling": "Its shift is that of self-consistent two-component PBE0, in a triple-zeta basis with spin–orbit core potentials on heavy atoms. A light degenerate radical has its first-order lowering instead, and a free F, Cl or Br atom has its hydride's shift plus that lowering (an atom's from the DFT code's built-in PBE atom)."}, "check_against_measurements": "On 30 measured transition metals' bond enthalpies (nearly all to F, Cl or methyl, and none of them to Zr or Hf), ωB97M-V is off by a mean of 18 kJ/mol (4.8%), and passes the marks that were set beforehand. Its changes between like molecules are 23% off, and 47 of the 49 clear ones have the right sign. The other methods' mean errors are PBE0-D3(BJ) 3.7%, r²SCAN-D4 6.2%, ωB97M(2) 5.3%, CCSD(T) 3.8% on 25. CCSD(T)'s leaves out 1 case with a free Cu atom or opposed spins, withheld by a rule made after this check showed that such values can be far off.", "check_of_the_search": "Of 139 random reactions that were searched again, with 2.5 times the effort and other random starts, 0 of 263 species and 2 of 32 saddles came out over 4 kJ/mol lower. The largest fall in a barrier was 41 kJ/mol (13%). The reaction enthalpies moved by a mean of 0.1 kJ/mol (0.04%). That leaves out 1 whose repeat hadn't ended.", "products_less_reactants": {"enthalpy_at_298_K_kJ_per_mol": {"ωB97M-V": 326.7, "PBE0-D3(BJ)": 305.4, "r²SCAN-D4": 313.1, "ωB97M(2)": 310.5, "CCSD(T)": 303.4}, "agreement": "The 5 values agree on its sign. They span 23 kJ/mol, or 7% of ωB97M-V's.", "its_parts_kJ_per_mol": {"ωB97M-V electronic energy": 329.2, "spin–orbit shift": -3.3, "PBE0-D3(BJ) zero-point energy": -2.0, "heating to 298 K": 2.8}, "PBE0-D3(BJ)_entropy_at_298_K_J_per_mol_K": 92, "ωB97M-V_Gibbs_energy_at_1_bar_kJ_per_mol": {"298 K": 299, "500 K": 280, "700 K": 261}, "D3(BJ)_dispersion's_part_of_PBE0's_value_kJ_per_mol": 3.0}, "the_broken_bond_in_PBE0-D3(BJ)": {"ligand": "Cl", "distances_Å": {"Ag–Cl": 2.289}, "bond_order": 0.68, "relaxed_force_constant_N_per_m": 175, "ligand's_intrinsic_charge_e": -0.62, "ligand's_Bader_charge_e": -0.56, "electronic_energy_to_part_the_unrelaxed_fragments_kJ_per_mol": 307, "their_relaxation_afterwards_kJ_per_mol": {"the rest": 0, "the ligand": 0}}, "ceilings_on_the_rate": {"method": "A rough ceiling, as no path was searched: the equilibrium constant, times the rate at which the two products would rejoin if every collision of hard spheres 5 Å across did so, and at most kT/h. A barrier to rejoining, a change of spin or the need to line up makes the real rate lower, perhaps by powers of ten. It's the forward rate alone, in the high-pressure limit, so a small molecule at a reactor's pressure can be far slower, and a surface far faster. The rates aren't checked against measurements, and an error of 10 kJ/mol changes one 8-fold at 300 °C. The methods share their entropies, whose error can be tenfold too, and isn't in the spread.", "200 °C": {"log10_of_the_rate_per_s": {"ωB97M-V": -21.4, "PBE0-D3(BJ)": -19.0, "r²SCAN-D4": -19.9, "ωB97M(2)": -19.6, "CCSD(T)": -18.8}, "spread_across_methods_in_powers_of_ten": 2.6, "in_ωB97M-V": {"set_by": "the products' parting", "ΔH_kJ_per_mol": 328, "log10_of_the_prefactor_of_exp(−ΔH/RT)_per_s": 14.8}}, "300 °C": {"log10_of_the_rate_per_s": {"ωB97M-V": -15.1, "PBE0-D3(BJ)": -13.1, "r²SCAN-D4": -13.8, "ωB97M(2)": -13.6, "CCSD(T)": -13.0}, "spread_across_methods_in_powers_of_ten": 2.1, "in_ωB97M-V": {"set_by": "the products' parting", "ΔH_kJ_per_mol": 329, "log10_of_the_prefactor_of_exp(−ΔH/RT)_per_s": 14.9}}, "400 °C": {"log10_of_the_rate_per_s": {"ωB97M-V": -10.7, "PBE0-D3(BJ)": -9.0, "r²SCAN-D4": -9.6, "ωB97M(2)": -9.4, "CCSD(T)": -8.9}, "spread_across_methods_in_powers_of_ten": 1.8, "in_ωB97M-V": {"set_by": "the products' parting", "ΔH_kJ_per_mol": 329, "log10_of_the_prefactor_of_exp(−ΔH/RT)_per_s": 14.9}}}, "species": [{"species": "AgCl", "name": "silver monochloride", "formula": "AgCl", "spin": "singlet", "spins_tried": ["singlet", "triplet"], "starts_relaxed": {"by the learned potential": 14, "by DFT, until clearly higher": 2}, "in_PBE0-D3(BJ)": {"bonds_to_the_centre": [{"ligand": "Cl", "count": 1, "distances_Å": {"Ag–Cl": 2.289}, "bond_order": 0.68, "relaxed_force_constant_N_per_m": 175, "ligand's_intrinsic_charge_e": -0.62}], "centre's_charge_e": {"intrinsic": 0.62, "Bader": 0.56}, "dipole_moment_D": 5.67, "highest_filled_level_eV": -7.58, "orbital_gap_eV": 4.43, "zero_point_energy_kJ_per_mol": 2.0, "entropy_at_298_K_J_per_mol_K": 246, "strongest_harmonic_infrared_bands_[cm⁻¹,km/mol]": [[333, 19]], "atoms_Å": "Ag 0.000 0.000 0.000; Cl 0.054 0.846 2.126"}}, {"species": "Ag", "name": "silver atom", "formula": "Ag", "spin": "doublet", "⟨S²⟩_in_ωB97M-V": 0.75, "in_PBE0-D3(BJ)": {"centre's_intrinsic_spin_population": 1.0, "dipole_moment_D": 0.0, "highest_filled_level_eV": -5.29, "orbital_gap_eV": 2.48, "zero_point_energy_kJ_per_mol": 0.0, "entropy_at_298_K_J_per_mol_K": 173, "atoms_Å": "Ag 0.000 0.000 0.000"}}, {"species": "Cl", "name": "chlorine atom", "formula": "Cl", "smiles": "[Cl]", "spin": "doublet", "⟨S²⟩_in_ωB97M-V": 0.752}], "run_times": ["search over shapes, conformers and spins, with the learned potential OrbMol-v2 (2 atoms): 14 s on 4 vCPUs (AMD EPYC).", "PBE0-D3(BJ) relaxations and vibrations, in the DFT code, 3 runs (1 to 2 atoms): 5 to 98 s each on 4 vCPUs (AMD EPYC, Intel Xeon).", "single points in four functionals, with PBE0's charges and bond orders, in the DFT code, 3 runs (1 to 2 atoms): 7 to 43 s each on 4 vCPUs (AMD EPYC, Intel Xeon).", "PBE0 single points without and with spin–orbit coupling, in the DFT code, 3 runs (1 to 2 atoms): 3 to 7 s each on 4 vCPUs (AMD EPYC).", "CCSD(T) in a triple-zeta basis, and MP2 in a quadruple-zeta one, in the DFT code, 3 runs (1 to 2 atoms): 4 to 10 s each on 4 vCPUs (AMD EPYC).", "PBE0-D3(BJ) single points of the two unrelaxed fragments, in the DFT code (1 atoms): 5 s on 4 vCPUs (AMD EPYC)."]}